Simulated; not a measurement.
{"film": "amorphous Ga–Zn oxide (Ga:Zn = 1:2)", "defect": "none", "method": "Plane-wave PAW DFT in VASP 6.6.1, with the potentials In_d, Ga_d_GW, Zn, O and H, at 450 eV, in a periodic amorphous cell of about 72 metal atoms, made self-consistent at the one k-point (¼, ¼, ¼). Each run begins with a rough one in PBEsol, which in a charged cell gives a BRMIX warning, as it starts from neutral atoms. Every run is a single point at a structure that r²SCAN relaxed in our DFT code, in a cell that a learned potential had quenched. The O K edge is the absorption of X-rays by one O's 1s electron, in the dipole approximation, as the mean of three polarisations. The cell is made self-consistent, without spin, with a whole 1s electron or half of one taken from that O and from the cell, in the meta-GGA r²SCAN or LAK. With that density held, the empty levels are found at four special k-points. A line's energy is its level, plus the cost in total energy of the whole hole in the same functional, plus one constant for each method, which puts crystalline ZnO's highest peak at 537.6 eV, the median of seven published spectra, which span 1.1 eV. Lines are Gaussians, 1 eV wide at half height, and there are no vibrations or excitations of a second electron. Everything is for 528 to 548 eV. The edge is where the cross-section first reaches 0.25 Mb, the mean energy is weighted by it, and a peak is a maximum that stands out by 3% of the highest. An initial-state shift is the depth of r²SCAN's 1s level with no hole, less the mean in the perfect cell. The O were drawn at random. In, Ga and Zn count as bonded to O within 2.65, 2.35 and 2.5 Å, and to H within 2.45, 2.2 and 2.25, and H to O within 1.3.", "film's_making": "The film is modelled by 7 cubic, periodic and stoichiometric cells of 156 atoms, with no surface and no hydrogen of their own. A learned potential cooled each from a melt, at 30 K/ps from 1,900 to 700 K, at no pressure. Most compositions were cooled more slowly, but those like this one then tend to crystallise. 1 more of this film's cells was dropped for beginning to crystallise. r²SCAN relaxed the cells to zero pressure, though a cube keeps a shear stress of about 1 GPa, and aged them: it put a vacancy (neutral, and +2) or a proton at each O, or a hydride beside each metal atom, relaxed, undid that and relaxed again, and kept any form that was over 0.04 eV lower with no O–O or metal–metal bond. A wider search can still find lower ones. A sputtered or ALD film isn't made so, and its structure may differ.", "known_errors": "At three sites in r²SCAN with a whole hole, a 3×3×3 mesh in place of the four k-points changed the cross-section by 1% on average, and moved the edge and peaks by at most 0.1 eV, though a faint peak can come or go. No larger cell was tried, and no second code has repeated a spectrum.", "lab_check": "Six measured peaks of crystalline β-Ga₂O₃, In₂O₃ and Mg(OH)₂ were compared with our nearest ones. On the scale that we had fixed beforehand, from the highest peaks of ZnO and MgO, r²SCAN's with a whole hole were 1.0 eV off on average, or 30% of the peaks' spacing, which misses our bar of 15%. That matched different peaks of MgO, so after seeing the spectra we set the scale here on ZnO alone. On it the miss is 0.5 eV (15%) with a whole hole in either functional, which is no fresh test. Half a hole does as well on the oxides, but gives no separate first peak in the hydroxide. The heights weren't checked, and we found no measured spectrum of a film like these or of a defect.", "series": "O K edges: perfect cells of amorphous Ga–Zn oxide (Ga:Zn = 1:2)", "cell": {"name": "cell 2", "atoms": "Ga24 Zn48 O84", "side_Å": 12.45, "film's_density_g/cm³": 5.14}, "atoms": [{"O": "atom 155", "neighbours_(and_how_many_O_each_metal_has)": "Ga at 1.86 Å (4 O), Zn at 1.95 Å (4 O), Zn at 1.97 Å (4 O), Zn at 2.20 Å (4 O)", "initial-state_shift_in_r²SCAN_eV": 0.35, "cross-section_in_Mb_at_every_0.5_eV_from_528_eV": {"r²SCAN, whole hole": "0.00 0.00 0.00 0.00 0.00 0.00 0.00 0.02 0.08 0.25 0.53 0.90 1.14 1.17 1.06 0.90 0.90 0.98 0.88 0.73 0.66 0.61 0.53 0.49 0.46 0.38 0.37 0.42 0.45 0.46 0.48 0.52 0.60 0.65 0.60 0.51 0.45 0.39 0.36 0.34 0.32"}, "peaks_in_eV_(and_Mb)": {"r²SCAN, whole hole": "534.3 (1.18), 536.5 (0.98), 544.5 (0.65)", "r²SCAN, half a hole": "534.6 (1.09), 536.4 (1.14), 544.3 (0.75)", "LAK, whole hole": "534.2 (1.12), 536.4 (0.92), 544.5 (0.62)"}, "edge_eV": {"r²SCAN, whole hole": 532.5, "r²SCAN, half a hole": 532.41, "LAK, whole hole": 532.35}, "mean_energy_eV": {"r²SCAN, whole hole": 538.97, "r²SCAN, half a hole": 539.29, "LAK, whole hole": 538.91}}, {"O": "atom 137", "neighbours_(and_how_many_O_each_metal_has)": "Zn at 1.94 Å (4 O), Zn at 1.99 Å (4 O), Zn at 2.00 Å (4 O), Zn at 2.00 Å (4 O)", "initial-state_shift_in_r²SCAN_eV": 0.12, "cross-section_in_Mb_at_every_0.5_eV_from_528_eV": {"r²SCAN, whole hole": "0.00 0.00 0.00 0.00 0.00 0.00 0.01 0.03 0.11 0.27 0.49 0.72 0.98 1.25 1.37 1.35 1.29 1.11 0.88 0.71 0.58 0.49 0.44 0.40 0.35 0.32 0.35 0.37 0.34 0.34 0.37 0.40 0.42 0.45 0.44 0.38 0.36 0.38 0.38 0.36 0.37"}, "peaks_in_eV_(and_Mb)": {"r²SCAN, whole hole": "535.1 (1.37), 544.7 (0.45)", "r²SCAN, half a hole": "536.1 (1.60), 544.3 (0.52)", "LAK, whole hole": "535.1 (1.35), 544.6 (0.43)"}, "edge_eV": {"r²SCAN, whole hole": 532.44, "r²SCAN, half a hole": 532.31, "LAK, whole hole": 532.35}, "mean_energy_eV": {"r²SCAN, whole hole": 538.48, "r²SCAN, half a hole": 538.72, "LAK, whole hole": 538.41}}, {"O": "atom 118", "neighbours_(and_how_many_O_each_metal_has)": "Ga at 1.80 Å (4 O), Zn at 2.02 Å (4 O), Zn at 2.02 Å (5 O)", "initial-state_shift_in_r²SCAN_eV": -0.04, "cross-section_in_Mb_at_every_0.5_eV_from_528_eV": {"r²SCAN, whole hole": "0.00 0.00 0.00 0.00 0.00 0.01 0.05 0.14 0.24 0.37 0.60 0.99 1.34 1.28 0.94 0.72 0.71 0.82 0.92 0.92 0.78 0.61 0.54 0.48 0.38 0.31 0.32 0.34 0.36 0.37 0.37 0.36 0.38 0.43 0.42 0.38 0.38 0.37 0.36 0.37 0.35"}, "peaks_in_eV_(and_Mb)": {"r²SCAN, whole hole": "534.2 (1.37), 537.2 (0.93), 544.7 (0.44)", "r²SCAN, half a hole": "534.2 (1.26), 537.2 (1.29), 544.3 (0.53)", "LAK, whole hole": "534.1 (1.36), 537.2 (0.93), 544.7 (0.43)"}, "edge_eV": {"r²SCAN, whole hole": 532.05, "r²SCAN, half a hole": 532.12, "LAK, whole hole": 532.04}, "mean_energy_eV": {"r²SCAN, whole hole": 538.38, "r²SCAN, half a hole": 538.68, "LAK, whole hole": 538.32}}, {"O": "atom 152", "neighbours_(and_how_many_O_each_metal_has)": "Zn at 1.90 Å (4 O), Ga at 1.97 Å (5 O), Zn at 2.02 Å (4 O), Zn at 2.24 Å (4 O)", "initial-state_shift_in_r²SCAN_eV": 0.38, "cross-section_in_Mb_at_every_0.5_eV_from_528_eV": {"r²SCAN, whole hole": "0.00 0.00 0.00 0.00 0.00 0.00 0.01 0.04 0.15 0.42 0.85 1.16 1.23 1.15 1.01 0.87 0.84 0.78 0.69 0.70 0.71 0.61 0.50 0.42 0.37 0.34 0.37 0.46 0.48 0.45 0.45 0.42 0.38 0.35 0.36 0.40 0.41 0.38 0.35 0.34 0.35"}, "peaks_in_eV_(and_Mb)": {"r²SCAN, whole hole": "533.9 (1.24), 537.8 (0.73), 541.8 (0.49), 545.9 (0.41)", "r²SCAN, half a hole": "534.5 (1.21), 541.7 (0.59)", "LAK, whole hole": "533.7 (1.22), 537.7 (0.69), 541.8 (0.47), 545.9 (0.40)"}, "edge_eV": {"r²SCAN, whole hole": 532.23, "r²SCAN, half a hole": 532.05, "LAK, whole hole": 532.12}, "mean_energy_eV": {"r²SCAN, whole hole": 538.43, "r²SCAN, half a hole": 538.62, "LAK, whole hole": 538.35}}, {"O": "atom 125", "neighbours_(and_how_many_O_each_metal_has)": "Ga at 1.87 Å (4 O), Ga at 1.91 Å (4 O), Zn at 2.00 Å (4 O), Zn at 2.38 Å (5 O)", "initial-state_shift_in_r²SCAN_eV": 0.28, "cross-section_in_Mb_at_every_0.5_eV_from_528_eV": {"r²SCAN, whole hole": "0.00 0.00 0.00 0.00 0.00 0.00 0.00 0.02 0.06 0.16 0.36 0.66 0.99 1.25 1.31 1.11 0.95 0.98 1.00 0.86 0.70 0.63 0.62 0.63 0.62 0.56 0.51 0.48 0.47 0.47 0.42 0.36 0.32 0.29 0.31 0.32 0.33 0.33 0.33 0.33 0.31"}, "peaks_in_eV_(and_Mb)": {"r²SCAN, whole hole": "534.8 (1.32), 536.8 (1.01)", "r²SCAN, half a hole": "535.0 (1.20), 536.9 (1.25), 539.6 (0.84)", "LAK, whole hole": "534.8 (1.28), 536.8 (0.97)"}, "edge_eV": {"r²SCAN, whole hole": 532.76, "r²SCAN, half a hole": 532.75, "LAK, whole hole": 532.7}, "mean_energy_eV": {"r²SCAN, whole hole": 538.61, "r²SCAN, half a hole": 538.97, "LAK, whole hole": 538.59}}, {"O": "atom 140", "neighbours_(and_how_many_O_each_metal_has)": "Ga at 1.80 Å (4 O), Zn at 1.88 Å (4 O), Zn at 1.93 Å (5 O)", "initial-state_shift_in_r²SCAN_eV": -0.63, "cross-section_in_Mb_at_every_0.5_eV_from_528_eV": {"r²SCAN, whole hole": "0.00 0.00 0.00 0.00 0.00 0.01 0.03 0.07 0.15 0.27 0.45 0.66 0.86 0.94 0.88 0.88 0.94 1.06 1.11 0.89 0.68 0.68 0.69 0.57 0.45 0.42 0.44 0.46 0.48 0.47 0.44 0.43 0.41 0.38 0.37 0.39 0.40 0.39 0.37 0.36 0.39"}, "peaks_in_eV_(and_Mb)": {"r²SCAN, whole hole": "534.4 (0.94), 536.8 (1.12), 538.8 (0.70), 542.1 (0.48)", "r²SCAN, half a hole": "537.0 (1.28)", "LAK, whole hole": "534.2 (0.90), 536.8 (1.10), 538.8 (0.67), 542.3 (0.47)"}, "edge_eV": {"r²SCAN, whole hole": 532.42, "r²SCAN, half a hole": 532.49, "LAK, whole hole": 532.28}, "mean_energy_eV": {"r²SCAN, whole hole": 538.87, "r²SCAN, half a hole": 539.25, "LAK, whole hole": 538.81}}, {"O": "atom 138", "neighbours_(and_how_many_O_each_metal_has)": "Ga at 1.88 Å (4 O), Zn at 1.95 Å (4 O), Zn at 1.99 Å (4 O)", "initial-state_shift_in_r²SCAN_eV": -0.53, "cross-section_in_Mb_at_every_0.5_eV_from_528_eV": {"r²SCAN, whole hole": "0.00 0.00 0.00 0.00 0.00 0.01 0.03 0.11 0.26 0.48 0.76 0.97 1.01 0.96 0.86 0.84 0.88 0.90 0.84 0.72 0.64 0.59 0.56 0.56 0.55 0.49 0.38 0.32 0.33 0.36 0.39 0.39 0.36 0.37 0.39 0.40 0.42 0.41 0.39 0.38 0.38"}, "peaks_in_eV_(and_Mb)": {"r²SCAN, whole hole": "533.9 (1.01), 536.4 (0.90), 543.2 (0.39), 546.1 (0.42)", "r²SCAN, half a hole": "536.5 (1.17), 545.4 (0.48)", "LAK, whole hole": "534.0 (0.98), 536.3 (0.88), 546.2 (0.40)"}, "edge_eV": {"r²SCAN, whole hole": 531.98, "r²SCAN, half a hole": 531.92, "LAK, whole hole": 531.93}, "mean_energy_eV": {"r²SCAN, whole hole": 538.53, "r²SCAN, half a hole": 538.77, "LAK, whole hole": 538.48}}, {"O": "atom 86", "neighbours_(and_how_many_O_each_metal_has)": "Ga at 1.87 Å (4 O), Zn at 1.93 Å (4 O), Zn at 2.00 Å (5 O), Zn at 2.01 Å (4 O)", "initial-state_shift_in_r²SCAN_eV": -0.13, "cross-section_in_Mb_at_every_0.5_eV_from_528_eV": {"r²SCAN, whole hole": "0.00 0.00 0.00 0.00 0.00 0.00 0.01 0.02 0.07 0.15 0.26 0.45 0.77 1.07 1.10 0.93 0.87 0.89 1.02 1.11 1.03 0.95 0.90 0.74 0.58 0.55 0.56 0.56 0.54 0.48 0.43 0.41 0.38 0.32 0.29 0.28 0.28 0.32 0.33 0.31 0.30"}, "peaks_in_eV_(and_Mb)": {"r²SCAN, whole hole": "534.8 (1.13), 537.5 (1.11)", "r²SCAN, half a hole": "534.8 (0.92), 537.8 (1.19), 546.4 (0.39)", "LAK, whole hole": "534.6 (1.07), 537.3 (1.06)"}, "edge_eV": {"r²SCAN, whole hole": 532.97, "r²SCAN, half a hole": 532.99, "LAK, whole hole": 532.8}, "mean_energy_eV": {"r²SCAN, whole hole": 538.86, "r²SCAN, half a hole": 539.31, "LAK, whole hole": 538.8}}], "mean_spectrum_of_those_atoms": {"cross-section_in_Mb_at_every_0.5_eV_from_528_eV": {"r²SCAN, whole hole": "0.00 0.00 0.00 0.00 0.00 0.00 0.02 0.06 0.14 0.30 0.54 0.81 1.04 1.13 1.07 0.95 0.92 0.94 0.92 0.83 0.72 0.64 0.60 0.54 0.47 0.42 0.41 0.43 0.43 0.43 0.42 0.41 0.41 0.40 0.40 0.38 0.38 0.37 0.36 0.35 0.35", "r²SCAN, half a hole": "0.00 0.00 0.00 0.00 0.00 0.01 0.04 0.09 0.18 0.30 0.46 0.67 0.89 1.02 1.03 1.02 1.06 1.14 1.16 1.07 0.95 0.86 0.79 0.70 0.61 0.57 0.56 0.55 0.55 0.53 0.51 0.50 0.50 0.49 0.47 0.45 0.44 0.42 0.41 0.40 0.40", "LAK, whole hole": "0.00 0.00 0.00 0.00 0.00 0.01 0.02 0.07 0.16 0.34 0.59 0.85 1.04 1.09 1.01 0.91 0.89 0.90 0.88 0.79 0.68 0.61 0.57 0.51 0.45 0.41 0.40 0.41 0.42 0.41 0.40 0.40 0.40 0.39 0.39 0.37 0.37 0.36 0.35 0.34 0.34"}, "peaks_in_eV_(and_Mb)": {"r²SCAN, whole hole": "534.5 (1.13)", "r²SCAN, half a hole": "536.8 (1.17)", "LAK, whole hole": "534.4 (1.09)"}, "edge_eV": {"r²SCAN, whole hole": 532.37, "r²SCAN, half a hole": 532.31, "LAK, whole hole": 532.28}, "mean_energy_eV": {"r²SCAN, whole hole": 538.64, "r²SCAN, half a hole": 538.95, "LAK, whole hole": 538.59}}, "run_times": ["r²SCAN ground state, with core levels and field gradients, in VASP (156 atoms): 499 s on 16 vCPUs (Intel Xeon).", "r²SCAN single point with a core hole, and its absorption at that density, in VASP, 8 runs (156 atoms): 1,262 to 2,120 s each on 16 vCPUs (AMD EPYC, Intel Xeon).", "r²SCAN single point with half a core hole, and its absorption at that density, in VASP, 8 runs (156 atoms): 985 to 2,165 s each on 16 vCPUs (AMD EPYC).", "LAK single point with a core hole, and its absorption at that density, in VASP, 8 runs (156 atoms): 1,438 to 2,364 s each on 16 vCPUs (AMD EPYC, Intel Xeon).", "LAK ground state, with core levels and field gradients, in VASP (156 atoms): 324 s on 16 vCPUs (Intel Xeon)."]}